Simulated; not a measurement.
{"material": "ZrO2 with Ca on 3.12% of the cation sites and compensating vacancies on 1.56% of the O sites, as a (001) film at +3% biaxial strain", "series": ["Fluorite oxides with 1 Ca on cation sites and 1 anion vacancy, in a cell of 32 formula units, as a (001) film at +3% strain: the host changes", "ZrO2 with 1 X on cation sites and 1 anion vacancy, in a cell of 32 formula units, as a (001) film at +3% strain: the element X changes", "ZrO2 with 1 Ca on cation sites and 1 anion vacancy, in a cell of 32 formula units, as a (001) film: the strain changes"], "method": "Plane-wave PAW DFT in our DFT code, with static nuclei, in a neutral periodic cell of 32 formula units, Zr31CaO63. Structures were searched with the learned potential PET-MAD, which also proposed the steps, and relaxed on r²SCAN+rVV10's forces at the k-point (¼, ¼, ¼). Values in r²SCAN, PBEsol and LDA are each relaxed again in that functional, on its own lattice, and HSE06's are single points on the r²SCAN+rVV10 structures. Energies, gaps and charges are taken on four k-points that include Γ, after a search for lower electronic states, which also tries spin in the main method, and in the others if the gap is narrow. A gap is between the last filled and the first empty level there, a defect's included. The smooth cutoff is centred at 570 eV, or 510 eV in HSE06. The film is a bulk cell with no surfaces, whose plane is held at this strain from the same composition's stress-free polar phase (positive is tensile). It can stretch and shear out of that plane. The polar phase's long axis is a, its polar and spacer layers alternate along b, and its polar axis is c. Space groups are those of the pure oxides. Each phase was tested for a plateau by relaxing its atoms further, towards 0.001 eV/Å, and then its cell if they moved, and any fall of over 0.5 meV per formula unit was kept. The cations are in one fixed quasi-random arrangement. Coordinations are Hoppe's effective ones, with their weighted bond lengths. PET-MAD tried each compensating vacancy or guest anion on each site in turn, separately in each stress-free phase. The search for the tetragonal phase leans against forms in which Hf and Zr lose their eighth bond, and of two searches for a sevenfold phase, one that keeps it whole is preferred to one that half collapses. Each rival phase is clamped to the same plane, in the lowest of the orientations that fit it best. The polar phase has the film's named orientation, and is listed again in its own lowest one, which is the fair match for its rivals. Lattices are in the first one's axes. The orientations that are tried follow the pure phase's shape and symmetry, so with dopants or vacancies an untried one can lie lower. The other methods keep the main one's orientations, which needn't be their lowest, as the functionals differ in how far they favour a denser one. A phase that wasn't found may last in an orientation that fits less well. Two cells' levels are lined up by the mean electrostatic potential at their O atoms. There is no vibrational, surface or interface energy.", "known_errors": ["The checks against measurements give mean differences, for r²SCAN+rVV10 unless another method is named. Our marks were set beforehand. A value's is in brackets, and changes between compositions or stresses have to be within 50% of their size, with 80% going the right way.", "The polar phase's lattice constants, against measured ones of HfO2 with Ce, Y or Zr and of ZrO2: 0.6% off on 16 values (mark 1%). This met our marks.", "The HSE06 gap, against a film of Hf0.5Zr0.5O2: 6% too high on 1 value (mark 10%). This met our marks.", "The tetragonal phase's energy over the monoclinic's at 0 K, against the heats of that change in hot HfO2 and ZrO2: 28% too high on 2 values (mark 30%); the change is 98% off. This missed our marks.", "Whether the dopants with which one lab found a high remanent polarisation (Y, La, Sr, Ba, Nd, Sm and Er) favour polar over monoclinic HfO2, at 6.25%, more than those with a low one (Al, Ga, In, Mg, Co and Ni): 42 of 42 pairs go the right way. This met our marks. The order within either group wasn't tested.", "Which way HfO2's phases move with more Y, Sr, Ba, Mg or Ce, against experiment: 5 of 6 go the right way. This met our marks. The wrong one is Mg's.", "Other dopants weren't checked, nor the effects of vacancies or strain.", "VASP's r²SCAN+rVV10 differs by 6% on 23 energies (of 36 meV per formula unit on average).", "In undoped crystals, on 33 energies (of 47 meV per formula unit on average), the differences from the RPA are 6% for r²SCAN+rVV10, 33% for r²SCAN, 13% for PBEsol, 35% for LDA and 50% for HSE06.", "A doped cell's stress-free phases are searched twice, the second time harder. So a lower form may remain.", "Another quasi-random arrangement of the dopants changed 84 energies between phases by 24% on average, and 28 meV per formula unit at most."], "doubts": ["Some of these results are doubtful; see the notes after them."], "energy_over_the_polar_phase_meV_per_formula_unit": {"monoclinic (P2₁/c)": {"r²SCAN+rVV10": -91.1, "PBEsol": -108.0, "LDA": -100.0, "HSE06": -121.2, "methods_agree_on_the_sign": "yes among these, but the polar phase isn't kept in r²SCAN"}, "antipolar orthorhombic (Pbca)": {"r²SCAN+rVV10": -28.9, "PBEsol": -26.2, "LDA": -32.4, "HSE06": -16.2, "methods_agree_on_the_sign": "yes among these, but the polar phase isn't kept in r²SCAN"}, "best-oriented polar": {"r²SCAN+rVV10": -24.4, "PBEsol": -22.7, "LDA": -23.1, "HSE06": -25.0, "methods_agree_on_the_sign": "yes among these, but the polar phase isn't kept in r²SCAN"}}, "lowest_of_these": {"r²SCAN+rVV10": "monoclinic", "PBEsol": "monoclinic", "LDA": "monoclinic", "HSE06": "monoclinic"}, "changes": {"from": "ZrO2 with Ca on 3.12% of the cation sites and compensating vacancies on 1.56% of the O sites, as a (001) film at 0% biaxial strain", "the monoclinic (P2₁/c) phase's energy over that of the polar phase in the film's named orientation, in meV per formula unit": {"r²SCAN+rVV10": -67.0, "PBEsol": -67.3, "LDA": -71.3, "HSE06": -73.5, "methods_agree_on_the_sign": "yes among these, but the polar phase isn't kept in r²SCAN"}, "the antipolar orthorhombic (Pbca) phase's energy over that of the polar phase in the film's named orientation, in meV per formula unit": {"r²SCAN+rVV10": -18.3, "PBEsol": -18.0, "LDA": -22.5, "HSE06": -11.6, "methods_agree_on_the_sign": "yes among these, but the polar phase isn't kept in r²SCAN"}, "the best-oriented polar phase's energy over that of the polar phase in the film's named orientation, in meV per formula unit": {"r²SCAN+rVV10": -24.4, "PBEsol": -22.7, "LDA": -23.1, "HSE06": -25.0, "methods_agree_on_the_sign": "yes among these, but the polar phase isn't kept in r²SCAN"}, "the polar phase's gap, in eV": {"r²SCAN+rVV10": -0.03, "PBEsol": -0.01, "LDA": -0.09, "HSE06": -0.03, "methods_agree_on_the_sign": "too close to tell among these, but the polar phase isn't kept in r²SCAN"}, "the polar phase's last filled and first empty levels, in eV": {"HSE06": [-0.05, -0.07]}}, "phases": {"polar orthorhombic (Pca2₁)": {"search": "PET-MAD relaxed 17 starts, of which 17 kept this phase, and r²SCAN+rVV10 refined 1.", "r²SCAN+rVV10": {"a_b_c_A": [5.431, 5.217, 5.019], "angles_deg": [90.0, 89.7, 90.0], "volume_per_cation_site_A3": 35.55, "by_element": {"Ca": {"coordination": 5.9, "bond_A": 2.335, "bader_charge_e": 1.59}, "Zr": {"coordination": 6.3, "bond_A": 2.152, "bader_charge_e": 2.69}, "O": {"coordination": 3.2, "bond_A": 2.156, "bader_charge_e": -1.35}}, "mean_anion_shifts_from_fluorite_A": {"tetragonal_along_a": 0.391, "polar_along_c": 0.23, "antipolar_along_c": 0.246}, "mean_stress_in_the_plane_GPa": 10.5, "rms_shift_from_the_pure_phase_A": 0.13}, "PBEsol": {"a_b_c_A": [5.417, 5.206, 5.004], "angles_deg": [90.0, 89.7, 90.0]}, "LDA": {"a_b_c_A": [5.37, 5.171, 4.954]}, "gap_eV": {"r²SCAN+rVV10": 3.85, "PBEsol": 3.48, "LDA": 3.37, "HSE06": 4.99}, "lowest_sites_found": [{"what": "anion vacancy", "bonded_sites": ["Ca", "Zr", "Zr"], "nearest_dopant_A": 2.1}]}, "monoclinic (P2₁/c)": {"search": "PET-MAD relaxed 18 starts, of which 18 kept this phase, and r²SCAN+rVV10 refined 2.", "r²SCAN+rVV10": {"a_b_c_A": [5.431, 5.217, 5.124], "angles_deg": [90.0, 99.6, 90.0], "volume_per_cation_site_A3": 35.79, "by_element": {"Ca": {"coordination": 5.9, "bond_A": 2.285, "bader_charge_e": 1.57}, "Zr": {"coordination": 6.6, "bond_A": 2.143, "bader_charge_e": 2.68}, "O": {"coordination": 3.4, "bond_A": 2.148, "bader_charge_e": -1.34}}, "mean_stress_in_the_plane_GPa": 3.5}, "r²SCAN": {"a_b_c_A": [5.447, 5.228, 5.137], "angles_deg": [90.0, 99.6, 90.0]}, "PBEsol": {"a_b_c_A": [5.417, 5.206, 5.116], "angles_deg": [90.0, 99.9, 90.0]}, "LDA": {"a_b_c_A": [5.37, 5.171, 5.078], "angles_deg": [90.0, 100.0, 90.0]}, "gap_eV": {"r²SCAN+rVV10": 4.13, "r²SCAN": 4.2, "PBEsol": 3.66, "LDA": 3.64, "HSE06": 5.24}, "last_filled_and_first_empty_levels'_shifts_from_the_polar_phase_eV": {"HSE06": [0.01, 0.26]}, "lowest_sites_found": [{"what": "anion vacancy", "bonded_sites": ["Ca", "Zr", "Zr"], "nearest_dopant_A": 2.1}]}, "antipolar orthorhombic (Pbca)": {"search": "PET-MAD relaxed 17 starts, of which 17 kept this phase, and r²SCAN+rVV10 refined 1.", "r²SCAN+rVV10": {"a_b_c_A": [5.431, 5.217, 4.919], "angles_deg": [90.0, 89.7, 90.0], "volume_per_cation_site_A3": 34.84, "by_element": {"Ca": {"coordination": 6.0, "bond_A": 2.343, "bader_charge_e": 1.59}, "Zr": {"coordination": 6.6, "bond_A": 2.163, "bader_charge_e": 2.68}, "O": {"coordination": 3.4, "bond_A": 2.163, "bader_charge_e": -1.35}}, "mean_stress_in_the_plane_GPa": 9.5}, "r²SCAN": {"a_b_c_A": [5.447, 5.228, 4.936], "angles_deg": [90.0, 89.7, 90.0]}, "PBEsol": {"a_b_c_A": [5.417, 5.206, 4.908], "angles_deg": [90.0, 89.7, 90.0]}, "LDA": {"a_b_c_A": [5.37, 5.171, 4.867], "angles_deg": [90.0, 89.7, 90.0]}, "gap_eV": {"r²SCAN+rVV10": 4.16, "r²SCAN": 4.16, "PBEsol": 3.63, "LDA": 3.62, "HSE06": 5.26}, "last_filled_and_first_empty_levels'_shifts_from_the_polar_phase_eV": {"HSE06": [-0.07, 0.2]}, "lowest_sites_found": [{"what": "anion vacancy", "bonded_sites": ["Ca", "Zr", "Zr"], "nearest_dopant_A": 2.0}]}, "tetragonal (P4₂/nmc)": {"search": "PET-MAD relaxed 1 start, of which 0 kept this phase, and r²SCAN+rVV10 refined 1.", "not_found": "In r²SCAN+rVV10 it distorted past our own limits for counting it as that phase. It ended 0.43 Å rms from the pure tetragonal phase, with 10 atoms over 0.7 Å from its sites, and 28% of the way to the antipolar phase. That end lies at -45.2 meV per formula unit from the polar phase."}, "best-oriented polar": {"search": "PET-MAD relaxed 18 starts, of which 18 kept this phase, and r²SCAN+rVV10 refined 1.", "r²SCAN+rVV10": {"a_b_c_A": [5.431, 5.217, 4.976], "angles_deg": [89.9, 89.9, 90.0], "volume_per_cation_site_A3": 35.25, "by_element": {"Ca": {"coordination": 5.9, "bond_A": 2.327, "bader_charge_e": 1.59}, "Zr": {"coordination": 6.4, "bond_A": 2.151, "bader_charge_e": 2.69}, "O": {"coordination": 3.3, "bond_A": 2.153, "bader_charge_e": -1.35}}, "mean_stress_in_the_plane_GPa": 8.2}, "r²SCAN": {"a_b_c_A": [5.447, 5.228, 4.993], "angles_deg": [89.9, 89.9, 90.0]}, "PBEsol": {"a_b_c_A": [5.417, 5.206, 4.962], "angles_deg": [89.9, 89.9, 90.0]}, "LDA": {"a_b_c_A": [5.37, 5.171, 4.916], "angles_deg": [89.9, 89.8, 90.0]}, "gap_eV": {"r²SCAN+rVV10": 3.94, "r²SCAN": 4.02, "PBEsol": 3.55, "LDA": 3.5, "HSE06": 5.08}, "last_filled_and_first_empty_levels'_shifts_from_the_polar_phase_eV": {"HSE06": [-0.02, 0.06]}}, "non-polar orthorhombic (Pbcn)": {"not_found": "It wasn't found without stress, so it wasn't tried as a film."}}, "r²SCAN+rVV10_structure_of_the_polar_phase": {"cell_A": [[10.862, 0.0, 0.0], [0.0, 10.433, 0.0], [0.048, -0.001, 10.038]], "fractional_positions": {"Ca": "0.0135 0.0110 0.0054", "Zr": "0.0145 0.0062 0.5012; 0.9858 0.2407 0.2483; 0.9878 0.2434 0.7532; 0.0174 0.5064 0.0066; 0.0186 0.5003 0.4954; 0.9864 0.7430 0.2504; 0.9910 0.7308 0.7303; 0.2322 0.0065 0.2501; 0.2342 0.0068 0.7524; 0.2625 0.2406 0.9973; 0.2649 0.2414 0.5008; 0.2380 0.5074 0.2489; 0.2355 0.5056 0.7522; 0.2661 0.7476 0.0019; 0.2685 0.7467 0.5006; 0.5149 0.0095 0.9984; 0.5163 0.0082 0.4983; 0.4829 0.2429 0.2492; 0.4859 0.2432 0.7480; 0.5103 0.5025 0.0021; 0.5144 0.5060 0.5022; 0.4855 0.7436 0.2505; 0.4857 0.7448 0.7495; 0.7383 0.0126 0.2439; 0.7375 0.0105 0.7457; 0.7646 0.2457 0.0008; 0.7673 0.2452 0.5015; 0.7348 0.5044 0.2535; 0.7355 0.5094 0.7524; 0.7461 0.7407 0.0097; 0.7630 0.7463 0.4996", "O": "0.1436 0.1458 0.1305; 0.1061 0.1378 0.3759; 0.1430 0.1343 0.6217; 0.1205 0.1552 0.8700; 0.0696 0.4074 0.1768; 0.1833 0.4036 0.4234; 0.0714 0.4045 0.6717; 0.1840 0.4108 0.9274; 0.1439 0.6386 0.1225; 0.1075 0.6360 0.3727; 0.1417 0.6398 0.6227; 0.0985 0.6393 0.8723; 0.0791 0.8976 0.1888; 0.1844 0.9077 0.4323; 0.0660 0.9046 0.6802; 0.1819 0.8980 0.9178; 0.3915 0.1102 0.1226; 0.3576 0.1129 0.3734; 0.3941 0.1130 0.6222; 0.3615 0.1085 0.8733; 0.3210 0.3471 0.1724; 0.4322 0.3453 0.4250; 0.3196 0.3455 0.6749; 0.4312 0.3437 0.9220; 0.3925 0.6111 0.1254; 0.3576 0.6132 0.3744; 0.3929 0.6119 0.6247; 0.3534 0.6149 0.8739; 0.3254 0.8471 0.1737; 0.4331 0.8469 0.4228; 0.3222 0.8461 0.6735; 0.4361 0.8462 0.9232; 0.6380 0.1401 0.1209; 0.6084 0.1372 0.3701; 0.6424 0.1409 0.6209; 0.6075 0.1388 0.8712; 0.5691 0.4030 0.1740; 0.6812 0.4048 0.4252; 0.5708 0.4078 0.6769; 0.6832 0.4118 0.9265; 0.6364 0.6363 0.1310; 0.6054 0.6391 0.3789; 0.6440 0.6413 0.6287; 0.6012 0.6382 0.8793; 0.5788 0.8984 0.1647; 0.6837 0.9042 0.4172; 0.5728 0.9054 0.6702; 0.6932 0.9064 0.9185; 0.8798 0.1230 0.1294; 0.8589 0.1095 0.3770; 0.8939 0.1145 0.6243; 0.8540 0.1211 0.8695; 0.8210 0.3520 0.1723; 0.9308 0.3449 0.4213; 0.8186 0.3491 0.6727; 0.9296 0.3552 0.9202; 0.8885 0.6148 0.1182; 0.8537 0.6153 0.3707; 0.8927 0.6049 0.6182; 0.8518 0.6496 0.8663; 0.8317 0.8553 0.1539; 0.9324 0.8423 0.4255; 0.8260 0.8485 0.6733"}}, "notes_on_the_results": {"doubts": ["In r²SCAN, the polar phase relaxed to a structure nearer to the monoclinic phase. It ended 0.09 Å rms from the pure monoclinic phase, with 0 atoms over 0.7 Å from its sites, and 12% of the way to the tetragonal phase."]}, "run_times": ["one phase's search with PET-MAD, and its r²SCAN+rVV10 relaxations in our DFT code, 10 runs (95 atoms): 512 to 3,017 s each on 4 vCPUs (AMD EPYC).", "tighter r²SCAN+rVV10 relaxations of the phases in our DFT code, 5 runs (95 atoms): 48 to 126 s each on 8 vCPUs (AMD EPYC, Intel Xeon).", "one phase's r²SCAN+rVV10 relaxations in our DFT code as a clamped film, with starts and steps from PET-MAD, 5 runs (95 atoms): 146 to 241 s each on 8 vCPUs (AMD EPYC).", "r²SCAN+rVV10 single points in our DFT code, with a search for lower electronic states and Bader charges (95 atoms): 3,502 s on 8 vCPUs (Intel Xeon).", "the phases, bands and saddle relaxed again in r²SCAN, in our DFT code, with steps from PET-MAD (95 atoms): 475 s on 8 vCPUs (Intel Xeon).", "tighter r²SCAN relaxations of the phases in our DFT code (95 atoms): 125 s on 8 vCPUs (AMD EPYC).", "r²SCAN single points in our DFT code, with a search for lower electronic states (95 atoms): 347 s on 8 vCPUs (Intel Xeon).", "the phases, bands and saddle relaxed again in PBEsol, in our DFT code, with steps from PET-MAD (95 atoms): 1,898 s on 8 vCPUs (Intel Xeon).", "tighter PBEsol relaxations of the phases in our DFT code (95 atoms): 177 s on 8 vCPUs (Intel Xeon).", "PBEsol single points in our DFT code, with a search for lower electronic states (95 atoms): 110 s on 8 vCPUs (AMD EPYC).", "the phases, bands and saddle relaxed again in LDA, in our DFT code, with steps from PET-MAD (95 atoms): 3,885 s on 8 vCPUs (Intel Xeon).", "tighter LDA relaxations of the phases in our DFT code (95 atoms): 109 s on 8 vCPUs (AMD EPYC).", "LDA single points in our DFT code, with a search for lower electronic states (95 atoms): 189 s on 8 vCPUs (Intel Xeon).", "HSE06 single points in our DFT code, with a search for lower electronic states (95 atoms): 1,839 s on 16 vCPUs (AMD EPYC).", "HSE06 single points in our DFT code, with a search for lower electronic states, 2 runs (95 atoms): 13 to 30 s each on one H100."]}